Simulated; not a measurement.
{"formula": "Be2FeF6", "space_group": "C2/c", "property": "orbital make-up of the electronic states", "method": {"name": "r²SCAN+U (U = 2.5 eV on Fe), with Löwdin's projections of the states", "program": "our DFT code", "known_error": "In our tests on eleven compounds of Cr to Ni, VASP's U, which acts on other orbitals than our DFT code's, gave the d states 1 to 9 points more of the valence edge, in one made the lowest empty state another band's, and moved the d states' centre up by up to 0.4 eV and the anion's p down by up to 0.6 in the five where those were compared, while another choice of orbitals often changes a share by 10 to 60% of itself."}, "notes": ["Our DFT code projects the states on free atoms' orbitals, made orthogonal by Löwdin's method, and our own script averages over energy, so counts and shares are approximate.", "A shell's centre is the mean energy of the middle 80% of its filled states, over all its element's atoms, and its marks are the means around their 10% and 90% points. Its count includes its share of the bonds, so a formally empty shell has one too.", "What a shell has below the lowest energy that is counted, as in the 2s bands of N, O and F, is left out, so its count can be short.", "Energies are from the valence-band top, and states are counted down to −12 eV. A shell may have gaps between its marks, so its centre is a mean and needn't be a level. Weight in a distant band can pull a mark far out, and the centre too.", "The U lowers the filled states of the shell that it acts on and raises the empty ones, so these figures depend on its size.", "The shares of the highest filled and the lowest empty state are means over any states that are degenerate with them. Those within 0.3 eV can differ, since a flatter band nearby can outweigh that state.", "The rest of the states lies in shells that aren't named, such as most elements' outer s, or in no orbital, as between the atoms. Most metals' empty p shells aren't projected on, so their neighbours' counts and shares take in part of that weight.", "The remaining notes are on the crystal's structure and ground state.", "In our tests on five chlorides and bromides, the gap in r²SCAN with a U was up to 1.5 eV too narrow. We have tested no fluoride, whose gap may be several eV too narrow.", "r²SCAN+U can choose the wrong magnetic order, or give one to a crystal that really has none."], "caution": "The crystal's structure or ground state is in some doubt; see the notes after the results.", "values": {"filled_shells": {"Fe 3d": {"electrons_per_atom": 6.1, "centre_eV": -3.34, "lower_mark_eV": -6.7, "upper_mark_eV": -0.4}, "F 2p": {"electrons_per_atom": 5.6, "centre_eV": -5.5, "lower_mark_eV": -7.6, "upper_mark_eV": -3.9}}, "shares_within_0.3_eV_of_the_valence_band_top_percent": {"Fe 3d": 94, "F 2p": 6, "the rest": 1}, "shares_within_0.3_eV_of_the_conduction_band_bottom_percent": {"Fe 3d": 96, "F 2p": 3, "the rest": 1}, "shares_of_the_highest_filled_state_percent": {"Fe 3d": 93, "F 2p": 6}, "shares_of_the_lowest_empty_state_percent": {"Fe 3d": 95, "F 2p": 3, "the rest": 2}, "other_spins_edge_below_the_valence_band_top_eV": 1.95, "other_spins_edge_above_the_conduction_band_bottom_eV": 0.73, "top_and_bottom_have_opposite_spins": false}, "structure": {"cell": {"a": 9.456, "b": 8.967, "c": 5.156, "beta": 108.17}, "sites": [["Be", "8f", 0.1977, 0.0799, 0.2314], ["Fe", "4e", 0, 0.3889, 0.25], ["F", "8f", 0.1258, 0.4322, 0.6632], ["F", "8f", 0.1462, 0.2414, 0.1953], ["F", "8f", 0.144, 0.0061, 0.4576]], "relaxed_in": "r²SCAN+U (U = 2.5 eV on Fe)", "starting_structure": "a calculated one from the Alexandria database"}, "ground_state": {"method": "r²SCAN+U", "program": "our DFT code", "energy_above_hull_meV_per_atom": 26, "magnetic_order": "ferromagnetic", "kind_of_order_is_decided_in_this_method": false}, "notes_on_the_results": {"notes": ["The remaining notes are on the crystal's structure and ground state.", "The magnetic order is undecided, since the lowest states are too close to rank with confidence.", "The electrons with a U may settle in several states, and this is the lowest that a search found in this cell."]}, "run_times": {"this_property": ["Our DFT code, r²SCAN+U single point with density of states (18 atoms, 80 k-points, 972-point k-mesh for the density of states, spin-polarised): 76 s on 16 vCPUs (Intel Xeon)."]}}